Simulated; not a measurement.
{"formula": "HfNi5", "space_group": "F-43m", "property": "surface energy and work function", "of": {"face": "(1 0 0)", "termination": "half a plane of Ni, with 2 Ni at 0.84 Å beneath it as cut"}, "method": {"name": "r²SCAN on a slab", "program": "dft", "known_error": "In our r²SCAN tests on four faces of Fe and Ni, work functions were 0.25 to 1.0 eV too low, and Fe's mean surface energy matched measurement; other magnets' are untested."}, "notes": ["The slab was started in the crystal's magnetic order, and no other was tried at the face.", "The surface stress is rough: in our test on one face of a metal, it went from 0.8 to 1.9 N/m with the mesh and the thickness.", "The moments are sizes, for each element's outermost atoms, however deep those lie. Each is within a sphere whose radius is about 0.4 of its atom's shortest bond, so a change in that bond at the face changes the value by that alone.", "The cut leaves half of one plane on each side, and a face that ends in a whole plane can have very different values.", "The cut breaks 45.7 Ni–Ni (2.36 to 2.74 Å) and 27.4 Hf–Ni (2.75 to 2.87 Å) bonds per nm², for the two new faces together.", "The slab is bare and stoichiometric. A learned potential (PET-OMat) chose its cut and starting positions, from which r²SCAN relaxed it. A reconstruction may have been missed, and no other thickness was tried.", "The values leave out spin–orbit coupling.", "The remaining notes are on the crystal's structure and ground state.", "r²SCAN can give a metal moments that are too large, or that the real one lacks, and can choose the wrong order."], "caution": "The crystal's structure or ground state is in some doubt; see the notes after the results.", "values": {"surface_energy_J_per_m2": 2.41, "work_function_eV": 4.72, "tensile_surface_stress_averaged_over_directions_N_per_m": 1.5, "outer_atoms_move_out_from_slab_middle_A": {"Ni": -0.4}, "moment_within_spheres_of_topmost_atoms_μB": {"Ni": 0.71}, "their_moment_within_spheres_in_the_crystal_μB": {"Ni": 0.64}}, "structure": {"cell": {"a": 6.618}, "sites": [["Hf", "4a", 0, 0, 0], ["Ni", "4c", 0.25, 0.25, 0.25], ["Ni", "16e", 0.6237, 0.6237, 0.6237]], "relaxed_in": "r²SCAN", "starting_structure": "a calculated one from the Materials Project", "slab": {"atoms": 48, "thickness_A": 13.2, "surface_cell": {"a": 6.62, "b": 6.62, "gamma": 90.0}}}, "ground_state": {"method": "r²SCAN", "program": "dft", "energy_above_hull_meV_per_atom": 19, "magnetic_order": "ferromagnetic"}, "notes_on_the_results": {"notes": ["Another cut of this face gives 2.47 J/m², as the mean of its two sides.", "The remaining notes are on the crystal's structure and ground state.", "Learned potentials relaxed some other structures of this formula and put them higher, and DFT didn't calculate them, so one may still be lower."]}, "run_times": {"this_property": ["The learned potential PET-OMat, first guess at the structure, which DFT may not use (6 atoms): 13 s on 4 vCPUs (AMD EPYC).", "The learned potential PET-OMat, screening and relaxations of candidate slabs, 3 runs (at most 96 atoms): from 43 s (1 face) to 2.8 min (7 faces) on 16 vCPUs (AMD EPYC), summing to 4.3 min.", "r²SCAN relaxation in a fixed cell, 5 runs (spin-polarised, cell with vacuum, 4 steps): from 47 s (18 atoms, 64 k-points) to 5.8 min (60 atoms, 24 k-points) on 16 vCPUs (AMD EPYC), summing to 13 min.", "r²SCAN single point, 7 runs (spin-polarised): from 46 s (18 atoms, 144 k-points, cell with vacuum) to 7.8 min (60 atoms, 54 k-points, cell with vacuum) on 16 vCPUs (AMD EPYC), summing to 20 min.", "r²SCAN single point, 3 runs (6 atoms, spin-polarised): from 2.7 min (2,448 k-points) to 6.4 min (3,024 k-points) on 4 vCPUs (AMD EPYC), summing to 13 min.", "Together these used 11 vCPU-hours.", "These runs were for 5 cuts of its faces together."]}}